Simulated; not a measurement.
{"formula": "RhCu3", "space_group": "Cmmm", "property": "plasma frequency and Fermi velocity", "method": {"name": "r²SCAN", "program": "The DFT code and BoltzTraP2 26.3.1", "known_error": "In our tests on 28 metals, its plasma frequencies missed the measured ones by 13% in the median and were mostly too high, most of all in the magnets Fe and FeSn, at 1.7 and 2.6 times the measured."}, "notes": ["BoltzTraP2 interpolated the bands from 2331 irreducible k-points. The sums over the Fermi surface are at 300 K, without spin–orbit coupling. The plasma frequency is Drude's, unscreened. All electrons are taken to have one mean free path λ, which isn't calculated. Correlations that make electrons heavier are left out.", "These are the figures of the magnetic order that is given, and can change much with that order."], "caution": "The crystal's structure or ground state is in some doubt; see the notes after the results.", "structure": {"cell": {"a": 5.234, "b": 7.15, "c": 2.603}, "sites": [["Rh", "2a", 0, 0, 0], ["Cu", "2b", 0.5, 0, 0], ["Cu", "4f", 0.25, 0.25, 0.5]], "relaxed_in": "r²SCAN", "starting_structure": "a calculated one from the Alexandria database"}, "values": {"plasma_frequency_eV": 5.67, "rms_fermi_velocity_1e5_m_per_s": 4.76, "resistivity_times_mean_free_path_1e-16_ohm_m2": 7.95, "lowest_plasma_frequency_eV": 5.02, "highest_plasma_frequency_eV": 6.43, "resistivity_times_mean_free_path_along_best_axis_1e-16_ohm_m2": 5.73, "resistivity_times_mean_free_path_along_worst_axis_1e-16_ohm_m2": 10.4}, "ground_state": {"method": "r²SCAN", "program": "dft", "energy_above_hull_meV_per_atom": 31, "magnetic_order": "antiferromagnetic", "kind_of_order_is_decided_in_this_method": false}, "notes_on_the_results": {"notes": ["The plasma frequency is 6.43 eV along c, 5.46 along b and 5.02 along a, with a root mean square of 5.67. On their own k-mesh, these sums have 0.66 states per eV and atom at the Fermi level.", "The resistivity times λ is 5.73 × 10⁻¹⁶ Ω m² along c, 9.35 along b and 10.4 along a, with a harmonic mean of 7.95.", "The remaining notes are on the crystal's structure and ground state.", "Another structure of this formula, one from Alexandria in space group Pnma, lies 21 meV per atom below the crystal.", "The magnetic order is undecided, since the lowest states are too close to rank with confidence. Only some starts reach its moments, and DFT often gives such a metal moments that the real one lacks, so this one's may not be real."]}, "run_times": {"this_property": ["r²SCAN single point with band energies, 12 runs (8 atoms, 2,280 k-points, spin-polarised): from 27 s to 92 s (both of those: bands at 455 k-points) on 16 vCPUs, summing to 10 min.", "BoltzTraP2, band interpolation and Boltzmann transport, 4 runs (8 atoms, 16 bands): from 18 s (144 irreducible k-points) to 46 s (2,331 irreducible k-points) on 4 vCPUs (AMD EPYC), summing to 1.7 min.", "Together these used 2.8 vCPU-hours."]}}